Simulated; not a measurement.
{"material": "amorphous Al₆₀Hf₁₈Ti₁₄La₈ oxide", "family": "amorphous high-κ oxides", "design": {"base": "Al", "second": "Hf", "second_percent": 18, "third": "Ti", "third_percent": 14, "fourth": "La", "fourth_percent": 8, "nitrogen": 0}, "nominal_atomic_percent": {"Al": 22.56, "Hf": 6.77, "La": 3.01, "O": 62.41, "Ti": 5.26}, "method": "One cell of this glass, which learned potentials quenched from the melt and DFT then relaxed. One cell's values scatter about the glass's. Springs kept the hot anions from pairing. So fast a quench leaves more disorder than a real glass has, and the composition may really crystallise or unmix. VASP then calculated the cells in r²SCAN+rVV10 at one k-point, without spin. A cell counts as relaxed if no force is over 0.15 eV/Å. A learned potential proposes how the ions follow a strain or a field, and directions in which it slides are pinned. That can leave one cell's modulus a fifth too high. The moduli are Voigt's averages, an upper bound. Neighbours are counted within 1.32 times the cation's usual distance to its three nearest anions, and their means are over the cations. The mean bond length averages each kind of bond's median. The formation energy is from the elements' crystals and molecules, whose runs had their own cutoff and k-meshes, with no correction. The electrons' responses are plain r²SCAN's. The spectrum is of independent electrons on a finer mesh, with the empty bands raised by HSE06's shift. Tauc's line is fitted where α is 30,000 to 200,000 per cm, and no gap is given where it ends well below the cells' lowest transitions. The index is at 633 nm, from ε∞ in a finite field, with that spectrum's dispersion.", "check_against_measurements": {"summary": "Against measurements on dense films and bulk glasses of oxides and oxynitrides, this method's mean error, and its root-mean-square error in a change, were: density 1% low and 5% (45 cases); Young's modulus 18% low and 21% (29 cases); index 1% high and 3% (34 cases); dielectric constant κ 3% low and 37% (76 cases); Tauc gap 13% low and 23% (31 cases, and 1 with no value). Over amorphous materials of all sorts, they were 1% high and 2% for 50 bond lengths, and 1% high and 13% for 53 coordination numbers. No formation energy or thermal conductivity was compared.", "properties": {"density": {"bar": "met", "least_change_taken_as_resolved": "12%"}, "Young's modulus": {"bar": "missed, with an error in a change of 21% (23% among films), against a bar of 11% and 64% for predicting no change", "least_change_taken_as_resolved": "26%"}, "refractive index": {"bar": "missed, with an error in a change of 4.1% among films, against a bar of 3.5% and 19% for predicting no change", "least_change_taken_as_resolved": "7%"}, "dielectric constant κ": {"bar": "missed, with an error in a change of 37% (45% among films), against a bar of 15% and 90% for predicting no change", "least_change_taken_as_resolved": "57%"}, "Tauc gap": {"bar": "missed, with an error in a change of 23%, against a bar of 9% and 39% for predicting no change", "least_change_taken_as_resolved": "26%"}, "mean bond length": {"bar": "missed, with an error in a change of 2.7% among films, against a bar of 2% and 22% for predicting no change", "least_change_taken_as_resolved": "4%"}, "mean coordination number": {"bar": "missed, with an error in a change of 13% (15% among films), against a bar of 10% and 69% for predicting no change", "least_change_taken_as_resolved": "17%"}}}, "atoms_in_the_cell": {"Al": 23, "Hf": 7, "La": 3, "O": 63, "Ti": 5}, "density_g_per_cm3": 5.088, "youngs_modulus_gpa": 163.338, "mean_coordination": 5.526, "mean_bond_length_angstrom": 1.982, "formation_energy_ev_per_atom": -3.402, "static_dielectric_constant": 14.457, "refractive_index": 1.911, "tauc_gap_ev": 4.405, "bulk_modulus_gpa": 128.91, "shear_modulus_gpa": 63.367, "electronic_dielectric_constant": 3.555, "hse06_gap_between_levels_at_gamma_ev": 4.56, "failures": [], "structure_from_the_learned_potential": {"cubic_cell_side_angstrom": 10.527, "positions_angstrom": {"Al": [[1.644, 2.016, 2.676], [10.349, 9.154, 6.359], [6.319, 5.861, 4.994], [2.097, 3.483, 5.52], [5.223, 8.852, 8.473], [7.66, 0.412, 5.006], [3.657, 5.644, 4.748], [5.114, 3.77, 6.635], [3.333, 9.641, 0.545], [4.376, 6.261, 7.876], [8.084, 4.757, 0.569], [7.765, 9.753, 7.33], [3.607, 0.878, 6.674], [5.925, 1.102, 8.025], [10.433, 6.335, 10.524], [5.791, 3.821, 2.722], [1.906, 0.206, 4.469], [10.516, 3.278, 10.345], [2.467, 5.119, 10.002], [4.691, 0.583, 3.683], [7.649, 10.072, 10.512], [1.411, 7.314, 4.943], [5.098, 3.796, 9.888]], "Hf": [[0.86, 5.648, 7.465], [0.141, 9.192, 9.495], [5.851, 7.005, 0.221], [4.785, 8.547, 5.712], [6.576, 8.839, 2.871], [8.692, 3.706, 5.623], [0.963, 4.946, 2.735]], "La": [[8.129, 6.649, 7.876], [10.167, 9.012, 2.58], [8.823, 1.918, 2.353]], "O": [[0.895, 2.951, 1.369], [4.549, 8.753, 10.15], [7.119, 0.964, 0.898], [3.705, 0.89, 0.478], [0.314, 7.419, 6.367], [3.215, 7.509, 4.742], [3.128, 3.447, 9.997], [1.649, 5.901, 0.936], [1.816, 5.527, 5.496], [10.496, 8.008, 0.629], [4.995, 4.542, 8.23], [8.229, 7.453, 2.771], [0.611, 4.742, 9.601], [2.986, 1.018, 3.191], [5.843, 7.045, 8.758], [6.417, 5.022, 10.493], [1.327, 3.575, 7.098], [9.379, 10.285, 0.077], [7.076, 8.599, 0.781], [4.696, 10.335, 7.617], [9.075, 8.838, 8.096], [6.803, 10.102, 8.964], [1.832, 10.148, 10.148], [8.094, 2.066, 4.502], [9.776, 5.336, 1.54], [3.768, 3.951, 5.501], [0.336, 7.123, 8.901], [8.134, 10.217, 3.152], [8.792, 9.713, 5.727], [0.552, 10.311, 7.507], [9.802, 4.191, 3.927], [5.639, 2.105, 9.514], [6.515, 8.54, 6.952], [4.931, 6.127, 6.124], [5.283, 5.083, 3.793], [1.73, 3.359, 3.785], [0.499, 0.792, 3.221], [0.293, 6.747, 3.553], [0.991, 9.222, 4.822], [6.105, 7.611, 4.438], [7.495, 4.455, 2.366], [3.624, 10.305, 5.175], [6.018, 10.191, 4.583], [2.604, 8.535, 1.749], [2.707, 5.79, 8.366], [0.585, 1.982, 9.336], [8.632, 6.128, 10.057], [3.945, 7.987, 7.469], [9.685, 2.207, 6.649], [5.612, 2.053, 3.093], [5.083, 3.34, 1.165], [3.977, 6.006, 0.167], [5.087, 10.199, 2.166], [5.083, 7.362, 2.063], [6.725, 4.203, 6.023], [9.486, 4.936, 7.104], [2.876, 5.622, 3.072], [1.99, 1.537, 5.754], [4.934, 2.057, 6.785], [8.841, 3.213, 0.216], [2.714, 1.361, 8.131], [7.242, 0.828, 6.815], [8.101, 5.843, 4.932]], "Ti": [[5.405, 1.47, 1.09], [0.666, 1.743, 7.388], [3.295, 6.872, 1.757], [8.786, 5.827, 3.225], [2.436, 1.657, 9.792]]}}, "structure_relaxed_by_dft": {"cubic_cell_side_angstrom": 10.487, "positions_angstrom": {"Al": [[1.641, 1.992, 2.646], [10.306, 9.108, 6.341], [6.307, 5.85, 4.976], [2.081, 3.478, 5.492], [5.201, 8.822, 8.458], [7.632, 0.408, 4.966], [3.651, 5.625, 4.72], [5.093, 3.762, 6.61], [3.346, 9.622, 0.584], [4.352, 6.245, 7.855], [8.049, 4.734, 0.573], [7.734, 9.719, 7.299], [3.597, 0.875, 6.643], [5.91, 1.102, 7.992], [10.377, 6.314, 10.485], [5.775, 3.801, 2.723], [1.888, 0.195, 4.451], [10.465, 3.257, 10.282], [2.455, 5.107, 9.967], [4.661, 0.572, 3.67], [7.638, 10.051, 10.473], [1.396, 7.278, 4.917], [5.069, 3.781, 9.854]], "Hf": [[0.852, 5.616, 7.435], [0.157, 9.158, 9.457], [5.866, 6.967, 0.225], [4.766, 8.515, 5.703], [6.544, 8.8, 2.855], [8.661, 3.688, 5.599], [0.97, 4.905, 2.713]], "La": [[8.107, 6.623, 7.824], [10.128, 8.979, 2.569], [8.805, 1.924, 2.334]], "O": [[0.876, 2.932, 1.354], [4.542, 8.726, 10.133], [7.096, 0.968, 0.91], [3.683, 0.913, 0.487], [0.29, 7.373, 6.337], [3.197, 7.475, 4.718], [3.11, 3.438, 9.967], [1.637, 5.879, 0.926], [1.792, 5.493, 5.46], [10.468, 7.979, 0.627], [4.965, 4.528, 8.202], [8.185, 7.419, 2.748], [0.595, 4.728, 9.557], [2.963, 0.982, 3.165], [5.818, 7.02, 8.731], [6.386, 4.981, 10.441], [1.321, 3.557, 7.074], [9.368, 10.261, 0.095], [7.063, 8.584, 0.775], [4.686, 10.291, 7.577], [9.051, 8.825, 8.071], [6.778, 10.07, 8.929], [1.839, 10.121, 10.132], [8.046, 2.072, 4.479], [9.734, 5.304, 1.524], [3.754, 3.94, 5.478], [0.315, 7.096, 8.859], [8.101, 10.185, 3.146], [8.758, 9.668, 5.699], [0.59, 10.25, 7.472], [9.778, 4.164, 3.913], [5.609, 2.091, 9.48], [6.497, 8.496, 6.928], [4.912, 6.115, 6.106], [5.27, 5.073, 3.779], [1.738, 3.328, 3.756], [0.481, 0.788, 3.21], [0.272, 6.71, 3.536], [0.983, 9.171, 4.8], [6.091, 7.583, 4.426], [7.471, 4.422, 2.356], [3.597, 10.254, 5.159], [5.984, 10.143, 4.563], [2.593, 8.514, 1.767], [2.69, 5.776, 8.333], [0.573, 1.956, 9.286], [8.561, 6.14, 10.043], [3.913, 7.964, 7.457], [9.649, 2.185, 6.615], [5.571, 2.039, 3.093], [5.057, 3.331, 1.171], [3.967, 5.996, 0.16], [5.046, 10.148, 2.144], [5.081, 7.327, 2.062], [6.708, 4.21, 6.021], [9.438, 4.896, 7.096], [2.869, 5.588, 3.051], [1.976, 1.531, 5.727], [4.922, 2.051, 6.75], [8.792, 3.194, 0.183], [2.709, 1.363, 8.094], [7.219, 0.831, 6.777], [8.09, 5.828, 4.92]], "Ti": [[5.381, 1.475, 1.085], [0.673, 1.723, 7.346], [3.29, 6.852, 1.75], [8.786, 5.822, 3.222], [2.419, 1.649, 9.755]]}}, "run_times": ["melt and quench on the learned potential PET-MAD-S 1.6 (with VASP's single points, to correct its pressure), 6 runs (101 to 104 atoms): 3,740 to 7,496 s each on 4 vCPUs (AMD EPYC, Intel Xeon).", "r²SCAN+rVV10 relaxation in VASP, 6 runs (101 to 104 atoms): 313 to 564 s each on 16 vCPUs (AMD EPYC, Intel Xeon).", "r²SCAN response to a field in VASP, 4 runs (101 to 104 atoms): 1,589 to 2,294 s each on 16 vCPUs (AMD EPYC).", "r²SCAN+rVV10 force constants in VASP, 4 runs (101 to 104 atoms): 588 to 1,061 s each on 16 vCPUs (AMD EPYC, Intel Xeon).", "r²SCAN+rVV10 elastic constants in VASP, 6 runs (101 to 104 atoms): 1,023 to 1,742 s each on 16 vCPUs (AMD EPYC).", "HSE06 levels in VASP, 4 runs (101 to 104 atoms): 195 to 281 s each on 16 vCPUs (AMD EPYC, Intel Xeon).", "r²SCAN optical spectrum in VASP, 4 runs (101 to 104 atoms): 538 to 629 s each on 16 vCPUs (AMD EPYC, Intel Xeon)."]}